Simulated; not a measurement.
{"formula": "LiTlSe2", "space_group": "I-42d", "property": "refractive index and optical absorption", "method": {"name": "r²SCAN+rVV10 by independent particles, moved to HSE06's gap, without excitons, local fields, phonons or spin–orbit coupling", "program": "dft", "known_error": "In our tests on 54 crystals with direct gaps over 1.2 eV, it missed the refractive index measured below the gap by 3% on average, while Abbe numbers were about a quarter too high, and absorption near the edge was often only half the measured."}, "notes": ["The onsets share the error of HSE06's gap. In our tests on 150 semiconductors to which it gave 1 to 4 eV, HSE06 missed the measured gap by 0.3 eV on average, and was up to about 1 eV too narrow in ionic ones.", "The remaining notes are on the crystal's structure and ground state.", "Without spin–orbit coupling, a narrow gap in r²SCAN+rVV10 of a compound of Sb, Te, Hg or Tl can be too wide as well as too narrow.", "With spin–orbit coupling a gap in r²SCAN+rVV10 is usually too narrow, so it needn't be nearer the real one than the gap without."], "caution": "Some of these results are doubtful; see the notes after them.", "structure": {"cell": {"a": 5.971, "c": 12.015}, "sites": [["Li", "4a", 0, 0, 0], ["Tl", "4b", 0, 0, 0.5], ["Se", "8d", 0.2297, 0.25, 0.125]], "relaxed_in": "r²SCAN+rVV10", "starting_structure": "a calculated one, made by putting other elements into a structure from the Materials Project or the Crystallography Open Database and relaxing it with the learned potential PET-OMat"}, "values": {"refractive_index_at_long_wavelengths": 2.66, "electronic_permittivity": 7.09, "refractive_index_at_589_nm": 3.15, "refractive_index_at_589_nm_by_polarisation": {"across c": 3.16, "along c": 3.11}, "birefringence_at_long_wavelengths": 0.018, "birefringence_at_589_nm": 0.047, "abbe_number": null, "onset_of_direct_absorption_at_1_per_μm_eV": 1.71, "onset_above_band_gap_eV": 0.03, "onset_of_direct_absorption_at_10_per_μm_eV": 2.37, "direct_absorption_at_589_nm_per_μm": 6.7, "efficiency_of_an_ideal_solar_cell_0.5_μm_thick_by_direct_absorption_percent": 28.2}, "ground_state": {"method": "r²SCAN+rVV10", "program": "dft", "energy_above_hull_meV_per_atom": 0, "magnetic_order": "none"}, "notes_on_the_results": {"notes": ["Every transition is moved up by 0.49 eV, which makes the least direct gap 1.67 eV, as in HSE06. That is also its band gap.", "The transition across r²SCAN+rVV10's least direct gap, at Γ, is allowed: its Kane energy 2|p|²/m is 5.96 eV, as a mean over polarisations (6.2 across c and 5.5 along c). That is summed over the 3 transitions within about 0.03 eV of the lowest.", "The polarisations' onsets lie close together: their spread, from where one reaches 1 per μm to where all do, is 0.02 eV.", "Up to 9 eV, the mean ε₂, smoothed by 0.1 eV, has peaks of 9.1 at 2.9 eV and 7.0 at 6.6 eV.", "Light of 589 nm lies above the direct gap, so the index there is the real part of a complex one, which we haven't tested and which can change fast with the wavelength. The mean index rises by 0.2445 from 656 to 486 nm, for an Abbe number of 8.8, which doesn't count, since the crystal absorbs at or near those wavelengths.", "Sunlight (AM1.5G) offers 23.2 mA/cm² above the band gap of 1.67 eV, of which a film 500 nm thick on a mirror, with no reflection at its front, absorbs 22.3. With only the radiative loss of a perfect absorber with that gap, a film's efficiency would be 28.2%.", "Spin–orbit coupling, which is left out, narrows the least direct gap by 0.13 eV, and may move the onsets by as much."]}, "run_times": {"this_property": ["HSE06 single point with band energies (8 atoms, 75 k-points, bands at 1 k-point): 36 s on 16 vCPUs (Intel Xeon).", "r²SCAN+rVV10 single point with independent-particle optics (8 atoms, 75 k-points, 87 bands, k·p interpolation between the k-points): 30 s on 4 vCPUs (AMD EPYC).", "r²SCAN+rVV10 single point with independent-particle optics (8 atoms, 75 k-points, 1 k-point for the optics, 13 empty bands): 21 s on 4 vCPUs (AMD EPYC).", "Together these used 13 vCPU-minutes."]}}